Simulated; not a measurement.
{"reaction": "SnMe3(SMe) → SnMe3 + SMe", "what": "Loss of SMe from (methanethiolato)trimethyltin as a radical, in the gas", "ligands": {"Me": "methyl", "SMe": "methanethiolato"}, "about": "Each species is calculated as one uncharged molecule in vacuum, in its lowest form found, whatever its form in a real solid, liquid or vapour. Molecules are chosen to fill series, and some have never been made.", "series": ["Loss of SMe from MMe3(SMe) as a radical, in the gas", "Loss of X from SnMe3X as a radical, in the gas", "Loss of SMe from Sn(SMe)Z3 as a radical, in the gas"], "method": {"program": "The DFT code, in Gaussian basis sets, with all electrons and scalar relativity (X2C).", "structures": "Shapes, conformers and spins were searched with the learned potential OrbMol-v2. The lowest few of each spin were then relaxed in PBE0-D3(BJ), which also gave the harmonic vibrations. That used x2c-TZVPPall on C and H, and the energies' basis on other atoms.", "energies": "Single points on those structures, each with a search for lower electronic states, in x2c-TZVPPall (quadruple zeta from K on) with added diffuse functions, and with no counterpoise correction. Open shells are unrestricted, and so is a singlet where that lowers it. Each species has the spin that is lowest in ωB97M-V, which is the main method. ωB97M(2) is a double hybrid.", "CCSD(T)": "On restricted Hartree–Fock orbitals, in x2c-TZVPPall, plus MP2's change on going to x2c-QZVPPall with added diffuse functions. Hf to Hg instead have cc-pwCVTZ-PP and cc-pwCVQZ-PP, with core potentials. The valence is correlated, with any shells just under it, and the rest is frozen. It isn't extrapolated to a complete basis.", "thermal_terms": "An ideal gas at 1 bar, of rigid rotors with PBE0-D3(BJ)'s unscaled harmonic vibrations. The entropy of modes under about 100 cm⁻¹ is damped by Grimme's formula. Only one conformer counts, so entropies and free energies of floppy molecules are rough. All the methods share these terms, and the spin–orbit shift.", "charges_and_bond_orders": "Intrinsic charges and spin populations come from the DFT code's own form of intrinsic atomic orbitals, and bond orders are Wiberg–Mayer indices in similar orbitals.", "spin_orbit_coupling": "Its shift is that of self-consistent two-component PBE0, in a triple-zeta basis with spin–orbit core potentials on heavy atoms. A light degenerate radical has its first-order lowering instead, and a free F, Cl or Br atom has its hydride's shift plus that lowering (an atom's from the DFT code's built-in PBE atom)."}, "check_against_measurements": "This reaction counts as unchecked, as the check had too few cases like it. On 36 measured main-group bond enthalpies (nearly all to H, halogens or alkyls, and none of them to Ga or In), ωB97M-V is off by a mean of 10 kJ/mol (3.1%), and passes the marks that were set beforehand.", "check_of_the_search": "Of 139 random reactions that were searched again, with 2.5 times the effort and other random starts, 0 of 263 species and 2 of 32 saddles came out over 4 kJ/mol lower. The largest fall in a barrier was 41 kJ/mol (13%). The reaction enthalpies moved by a mean of 0.1 kJ/mol (0.04%). That leaves out 1 whose repeat hadn't ended.", "products_less_reactants": {"enthalpy_at_298_K_kJ_per_mol": {"ωB97M-V": 298.4, "PBE0-D3(BJ)": 293.6, "r²SCAN-D4": 284.5, "ωB97M(2)": 303.3, "CCSD(T)": 300.9}, "agreement": "The 5 values agree on its sign. They span 19 kJ/mol, or 6% of ωB97M-V's.", "its_parts_kJ_per_mol": {"ωB97M-V electronic energy": 311.8, "spin–orbit shift": -2.4, "PBE0-D3(BJ) zero-point energy": -11.8, "heating to 298 K": 0.8}, "PBE0-D3(BJ)_entropy_at_298_K_J_per_mol_K": 157, "ωB97M-V_Gibbs_energy_at_1_bar_kJ_per_mol": {"298 K": 252, "500 K": 218, "700 K": 184}, "D3(BJ)_dispersion's_part_of_PBE0's_value_kJ_per_mol": 12.5}, "the_broken_bond_in_PBE0-D3(BJ)": {"ligand": "SMe", "distances_Å": {"Sn–S": 2.415}, "bond_order": 0.88, "relaxed_force_constant_N_per_m": 181, "ligand's_intrinsic_charge_e": -0.3, "ligand's_Bader_charge_e": -0.49, "electronic_energy_to_part_the_unrelaxed_fragments_kJ_per_mol": 311, "their_relaxation_afterwards_kJ_per_mol": {"the rest": -4, "the ligand": -1}}, "ceilings_on_the_rate": {"method": "A rough ceiling, as no path was searched: the equilibrium constant, times the rate at which the two products would rejoin if every collision of hard spheres 5 Å across did so, and at most kT/h. A barrier to rejoining, a change of spin or the need to line up makes the real rate lower, perhaps by powers of ten. It's the forward rate alone, in the high-pressure limit, so a small molecule at a reactor's pressure can be far slower, and a surface far faster. The rates aren't checked against measurements, and an error of 10 kJ/mol changes one 8-fold at 300 °C. The methods share their entropies, whose error can be tenfold too, and isn't in the spread.", "200 °C": {"log10_of_the_rate_per_s": {"ωB97M-V": -14.7, "PBE0-D3(BJ)": -14.2, "r²SCAN-D4": -13.2, "ωB97M(2)": -15.3, "CCSD(T)": -15.0}, "spread_across_methods_in_powers_of_ten": 2.1, "in_ωB97M-V": {"set_by": "the products' parting", "ΔH_kJ_per_mol": 297, "log10_of_the_prefactor_of_exp(−ΔH/RT)_per_s": 18.1}}, "300 °C": {"log10_of_the_rate_per_s": {"ωB97M-V": -9.0, "PBE0-D3(BJ)": -8.5, "r²SCAN-D4": -7.7, "ωB97M(2)": -9.4, "CCSD(T)": -9.2}, "spread_across_methods_in_powers_of_ten": 1.7, "in_ωB97M-V": {"set_by": "the products' parting", "ΔH_kJ_per_mol": 296, "log10_of_the_prefactor_of_exp(−ΔH/RT)_per_s": 18.0}}, "400 °C": {"log10_of_the_rate_per_s": {"ωB97M-V": -4.9, "PBE0-D3(BJ)": -4.5, "r²SCAN-D4": -3.8, "ωB97M(2)": -5.3, "CCSD(T)": -5.1}, "spread_across_methods_in_powers_of_ten": 1.5, "in_ωB97M-V": {"set_by": "the products' parting", "ΔH_kJ_per_mol": 295, "log10_of_the_prefactor_of_exp(−ΔH/RT)_per_s": 18.0}}}, "species": [{"species": "SnMe3(SMe)", "name": "(methanethiolato)trimethyltin", "formula": "C4H12SSn", "spin": "singlet", "starts_relaxed": {"by the learned potential": 24, "by DFT, until clearly higher": 1}, "in_PBE0-D3(BJ)": {"bonds_to_the_centre": [{"ligand": "Me", "count": 3, "distances_Å": {"Sn–C": 2.145}, "bond_order": 0.86, "relaxed_force_constant_N_per_m": 211, "ligand's_intrinsic_charge_e": -0.28}, {"ligand": "SMe", "count": 1, "distances_Å": {"Sn–S": 2.415}, "bond_order": 0.88, "relaxed_force_constant_N_per_m": 181, "ligand's_intrinsic_charge_e": -0.3}], "angles_degrees": {"C–Sn–C": [110, 112], "C–Sn–S": [105, 108]}, "centre's_charge_e": {"intrinsic": 1.13, "Bader": 1.61}, "dipole_moment_D": 2.11, "highest_filled_level_eV": -6.33, "orbital_gap_eV": 5.87, "zero_point_energy_kJ_per_mol": 385.4, "entropy_at_298_K_J_per_mol_K": 460, "strongest_harmonic_infrared_bands_[cm⁻¹,km/mol]": [[352, 33], [537, 54], [716, 21], [783, 177], [3059, 50]], "atoms_Å": "Sn 0.000 0.000 0.000; C -1.857 -1.072 -0.063; H -1.765 -2.012 0.482; H -2.132 -1.292 -1.094; H -2.644 -0.471 0.393; C 0.614 0.439 2.002; H -0.161 1.009 2.512; H 1.533 1.023 1.988; H 0.791 -0.487 2.549; C 1.510 -1.061 -1.094; H 1.696 -2.030 -0.630; H 1.188 -1.222 -2.122; H 2.434 -0.484 -1.099; C -0.896 1.599 -2.695; S -0.335 2.147 -1.055; H -1.820 1.026 -2.630; H -0.133 1.010 -3.203; H -1.086 2.496 -3.282"}}, {"species": "SnMe3", "name": "trimethyltin", "formula": "C3H9Sn", "spin": "doublet", "⟨S²⟩_in_ωB97M-V": 0.752, "starts_relaxed": {"by the learned potential": 16, "by DFT, until clearly higher": 1}, "in_PBE0-D3(BJ)": {"bonds_to_the_centre": [{"ligand": "Me", "count": 3, "distances_Å": {"Sn–C": 2.164}, "bond_order": 0.91, "relaxed_force_constant_N_per_m": 194, "ligand's_intrinsic_charge_e": -0.28}], "angles_degrees": {"C–Sn–C": [108]}, "centre's_charge_e": {"intrinsic": 0.84, "Bader": 1.14}, "centre's_intrinsic_spin_population": 0.81, "dipole_moment_D": 0.38, "highest_filled_level_eV": -5.3, "orbital_gap_eV": 2.93, "zero_point_energy_kJ_per_mol": 280.2, "entropy_at_298_K_J_per_mol_K": 373, "strongest_harmonic_infrared_bands_[cm⁻¹,km/mol]": [[513, 70], [776, 134], [3052, 39], [3145, 23], [3166, 16]], "atoms_Å": "Sn 0.000 0.000 0.000; C 1.465 -0.328 1.559; H 2.473 -0.183 1.174; H 1.284 0.391 2.361; H 1.377 -1.337 1.961; C -1.965 -0.223 0.880; H -2.063 0.494 1.698; H -2.096 -1.230 1.273; H -2.740 -0.026 0.140; C 0.196 2.050 -0.667; H -0.552 2.279 -1.426; H 0.046 2.709 0.191; H 1.188 2.225 -1.080"}}, {"species": "SMe", "name": "methanethiyl radical", "formula": "CH3S", "smiles": "C[S]", "spin": "doublet", "⟨S²⟩_in_ωB97M-V": 0.753}], "run_times": ["search over shapes, conformers and spins, with the learned potential OrbMol-v2, 3 runs (5 to 18 atoms): 11 to 61 s each on 4 vCPUs (AMD EPYC, Intel Xeon).", "PBE0-D3(BJ) relaxations and vibrations, in the DFT code (18 atoms): 183 s on 8 vCPUs (AMD EPYC).", "single points in four functionals, with PBE0's charges and bond orders, in the DFT code (18 atoms): 116 s on 8 vCPUs (AMD EPYC).", "PBE0-D3(BJ) relaxations and vibrations, in the DFT code, 2 runs (5 to 13 atoms): 32 to 248 s each on 4 vCPUs (AMD EPYC).", "single points in four functionals, with PBE0's charges and bond orders, in the DFT code, 2 runs (5 to 13 atoms): 24 to 102 s each on 4 vCPUs (AMD EPYC).", "PBE0 single points without and with spin–orbit coupling, in the DFT code (18 atoms): 10 s on 8 vCPUs (AMD EPYC).", "CCSD(T) in a triple-zeta basis, and MP2 in a quadruple-zeta one, in the DFT code, 2 runs (13 to 18 atoms): 183 to 262 s each on 16 vCPUs (AMD EPYC).", "PBE0 single points without and with spin–orbit coupling, in the DFT code, 2 runs (5 to 13 atoms): 11 to 35 s each on 4 vCPUs (AMD EPYC).", "CCSD(T) in a triple-zeta basis, and MP2 in a quadruple-zeta one, in the DFT code (5 atoms): 15 s on 4 vCPUs (AMD EPYC).", "PBE0-D3(BJ) single points of the two unrelaxed fragments, in the DFT code (13 atoms): 10 s on 4 vCPUs (AMD EPYC)."]}